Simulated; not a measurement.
{"formula": "C4H8K2N4NiO10", "space_group": "P2_1/c", "property": "magnetic ground state among collinear orders", "method": {"name": "r²SCAN+U+rVV10 (U = 2.4 eV on Ni)", "program": "dft", "known_error": "On oxides and halides with a U in our tests, it told rightly whether a magnet has a net moment or is an antiferromagnet in 158 of 184, missed measured ordered moments by 0.3 μB on average, and gave an order to 10 of 11 that really have none. Its competing phases and elements may have used any of our builds. Put on one zero, their energies agreed within 0.13 meV per atom in nine of ten, but about one magnetic run in fifty ended in another state."}, "notes": ["In a compound of low-spin Fe, Co or Ni without moments, the gap in r²SCAN+U+rVV10 can be too wide as well as too narrow."], "structure": {"cell": {"a": 3.627, "b": 19.654, "c": 8.156, "beta": 104.91}, "sites": [["K", "4e", 0.0838, 0.2329, 0.6439], ["Ni", "2a", 0, 0, 0], ["C", "4e", 0.2347, 0.6325, 0.5653], ["C", "4e", 0.2724, 0.617, 0.3881], ["O", "4e", 0.0497, 0.5871, 0.7935], ["O", "4e", 0.1613, 0.5375, 0.1767], ["O", "4e", 0.3007, 0.6908, 0.6279], ["O", "4e", 0.3897, 0.6619, 0.3031], ["O", "4e", 0.3889, 0.1361, 0.4734], ["N", "4e", 0.1219, 0.578, 0.6334], ["N", "4e", 0.1574, 0.5549, 0.3426], ["H", "4e", 0.0789, 0.0111, 0.6699], ["H", "4e", 0.2937, 0.6029, 0.8769], ["H", "4e", 0.1978, 0.1002, 0.4384], ["H", "4e", 0.49, 0.142, 0.3712]], "relaxed_in": "r²SCAN+U+rVV10 (U = 2.4 eV on Ni)", "starting_structure": "a measured one from the Crystallography Open Database"}, "values": {"magnetic_order": "none", "kind_of_order_is_decided_in_this_method": true, "net_moment_μB_per_formula_unit": 0.0}, "ground_state": {"method": "r²SCAN+U+rVV10", "program": "dft", "energy_above_hull_meV_per_atom": 329}, "notes_on_the_results": {"notes": ["No lower state came from starting with parallel spins.", "A run that starts from free atoms' orbitals, with high parallel spins, ends instead in another insulating state with moments of 1.5 μB. That lies 27 meV per atom above the lowest state that a search of the orbitals finds, with both on a starting guess that a learned potential had relaxed and DFT hadn't."]}}